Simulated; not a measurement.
{"formula": "NiMn2N2", "space_group": "C2/m", "property": "plasma frequency and Fermi velocity", "method": {"name": "r²SCAN", "program": "Our DFT code and BoltzTraP2 26.3.1", "known_error": "In our tests on 28 metals, its plasma frequencies missed the measured ones by 13% in the median and were mostly too high, most of all in the magnets Fe and FeSn, at 1.7 and 2.6 times the measured."}, "notes": ["BoltzTraP2 interpolated the bands from 1986 irreducible k-points. The sums over the Fermi surface are at 300 K, without spin–orbit coupling. The plasma frequency is Drude's, unscreened. All electrons are taken to have one mean free path λ, which isn't calculated. Correlations that make electrons heavier are left out.", "These are the figures of the magnetic order that is given, and can change much with that order.", "The remaining notes are on the crystal's structure and ground state.", "r²SCAN can give a metal moments that are too large, or that the real one lacks, and can choose the wrong order."], "caution": "The crystal's structure or ground state is in some doubt; see the notes after the results.", "values": {"plasma_frequency_eV": 1.87, "rms_fermi_velocity_1e5_m_per_s": 1.66, "resistivity_times_mean_free_path_1e-16_ohm_m2": 25.6, "lowest_plasma_frequency_eV": 1.42, "highest_plasma_frequency_eV": 2.43, "resistivity_times_mean_free_path_along_best_axis_1e-16_ohm_m2": 16.0, "resistivity_times_mean_free_path_along_worst_axis_1e-16_ohm_m2": 42.0}, "structure": {"cell": {"a": 11.035, "b": 3.061, "c": 7.37, "beta": 118.35}, "sites": [["Ni", "4i", 0.1254, 0, 0.0969], ["Mn", "4i", 0.1358, 0, 0.4632], ["Mn", "4i", 0.3876, 0, 0.2158], ["N", "4i", 0.0193, 0, 0.8153], ["N", "4i", 0.2794, 0, 0.3587]], "relaxed_in": "r²SCAN", "starting_structure": "a calculated one from the Alexandria database"}, "ground_state": {"method": "r²SCAN", "program": "our DFT code", "energy_above_hull_meV_per_atom": 178, "magnetic_order": "antiferromagnetic"}, "repeats": [{"of": "a sum over the Fermi surface", "report": ["Fermi surface at 300 K, on the structure that our DFT code relaxed, by BoltzTraP2 on VASP's bands in r²SCAN without spin–orbit coupling.", "The plasma frequency is 2.43 eV along b, 1.60 at 11° from c and 1.41 at 11° from the normal to the bc plane, with a root mean square of 1.86. The root-mean-square velocity is 1.65 × 10⁵ m/s. On its own k-mesh and at 300 K, this sum has 0.54 states per eV and atom at the Fermi level.", "With one mean free path for all electrons, the resistivity times that path is 15.9 × 10⁻¹⁶ Ω m² along b, 32.9 at 4° from c and 42.2 at 4° from the normal to the bc plane, with a harmonic mean of 25.7.", "Each run chooses its own uniform k-mesh, which here has 2,880 points, so part of any difference from another run may be the mesh's."], "run_times": {"this_calculation": ["BoltzTraP2, band interpolation and Boltzmann transport, 3 runs (20 atoms, 16 bands): from 4 s (111 irreducible k-points) to 7 s (760 irreducible k-points) on 4 vCPUs, summing to 15 s."]}}], "notes_on_the_results": {"notes": ["The plasma frequency is 2.43 eV along b, 1.61 at 12° from c and 1.42 at 12° from the normal to the bc plane, with a root mean square of 1.87. On their own k-mesh, these sums have 0.54 states per eV and atom at the Fermi level.", "The resistivity times λ is 16.0 × 10⁻¹⁶ Ω m² along b, 32.4 at 4° from c and 42.0 at 4° from the normal to the bc plane, with a harmonic mean of 25.6.", "The remaining notes are on the crystal's structure and ground state.", "The crystal lies 178 meV per atom above another structure of this formula, one from the Materials Project in space group I4/mmm."]}, "run_times": {"this_property": ["Our DFT code, r²SCAN single point with band energies, 12 runs (20 atoms, 432 k-points, spin-polarised): from 42 s (bands at 397 k-points) to 2.5 min (bands at 320 k-points) on 16 vCPUs, summing to 18 min.", "BoltzTraP2, band interpolation and Boltzmann transport, 4 runs (20 atoms, 16 bands): from 4 s (111 irreducible k-points) to 23 s (1,986 irreducible k-points) on 4 vCPUs (Intel Xeon), summing to 40 s.", "Together these used 4.8 vCPU-hours."]}}